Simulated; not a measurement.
{"formula": "BiNpBr6", "space_group": "C2/m", "property": "magnetic ground state among collinear orders", "method": {"name": "r²SCAN+rVV10", "program": "dft", "known_error": "On compounds of Ce, Yb and the actinides in our tests, it told rightly whether a magnet has a net moment or is an antiferromagnet in 29 of 41, and gave moments to 30 of 43 that have no magnetic order."}, "notes": ["The moments are spins alone, and a site's is that within a sphere whose radius is about 0.4 of its atom's shortest bond.", "The values with spin–orbit coupling rest on a further run, with no atom moved and the spins started along c. All the others leave it out. A small change in an actinide's spin doesn't show that the coupling matters little.", "A partly filled 5f shell has several states in r²SCAN, and a calculation can end in one that is up to 0.1 eV per atom above the lowest, with another gap and another ranking of the magnetic orders.", "The moments on neptunium are the spins alone, without the orbital moment, which opposes the spin and is usually as large or larger. The real moments on neptunium, and their order, may be quite different, or they may vanish.", "r²SCAN puts the filled 5f levels of neptunium too high and the empty ones too low, so the real gap may be much wider than r²SCAN's, as it was by 1.5 to 2 eV in our tests of three dioxides.", "The ground state's two gaps alone don't show whether spin–orbit coupling has inverted the bands.", "With spin–orbit coupling a gap in r²SCAN+rVV10 is usually too narrow, unless the bands are inverted, so it needn't be nearer the real one than the gap without."], "caution": "Some of these results are doubtful; see the notes after them.", "structure": {"cell": {"a": 7.085, "b": 11.753, "c": 7.084, "beta": 107.7}, "sites": [["Bi", "2a", 0, 0, 0], ["Np", "2d", 0, 0.5, 0.5], ["Br", "4i", 0.2509, 0, 0.7514], ["Br", "8j", 0.2469, 0.1694, 0.249]], "relaxed_in": "r²SCAN+rVV10", "starting_structure": "a calculated one from the Alexandria database"}, "values": {"magnetic_order": "ferromagnetic", "kind_of_order_is_decided_in_this_method": false, "net_moment_μB_per_formula_unit": 4.0, "magnetisation_T": 0.17, "site_moments_μB": {"Np": 3.73}, "with_spin_orbit": {"sizes_of_spin_moments_μB": {"Np": 3.57}, "net_spin_moment_μB_per_formula_unit": 3.85}, "without_it_on_the_same_k_points": {"sizes_of_spin_moments_μB": {"Np": 3.74}, "net_spin_moment_μB_per_formula_unit": 4.0}, "list_of_orders": [{"order": "spins opposed in all of the Np–Np pairs at 6.86 Å and none at 7.09 Å", "energy_meV_per_magnetic_atom": -159}, {"order": "spins opposed in half of the Np–Np pairs at 6.86 Å and all at 7.09 Å", "energy_meV_per_magnetic_atom": -126}, {"order": "parallel spins", "energy_meV_per_magnetic_atom": 0}, {"order": "spins opposed in all of the Np–Np pairs at 6.86 Å and half at 7.09 Å", "energy_meV_per_magnetic_atom": 0.2}]}, "ground_state": {"method": "r²SCAN+rVV10", "program": "dft", "energy_above_hull_meV_per_atom": 77}, "notes_on_the_results": {"notes": ["By their coarse meshes of k-points, the list's energies can be several meV off.", "The magnetic order is undecided, since the lowest states are too close to rank with confidence. One of them has opposed spins and no net moment, and the values are for another.", "No state is clearly lower than this one, of those found from ten collinear starts. The list's distances and energies, per Np, are from rougher runs with fewer k-points, on the structure relaxed from parallel spins. With the two compared states relaxed and with the full k-points, the best other state lies 0.1 meV per Np lower. That is so slight that parallel spins are shown by convention. The list leaves out further states, from +0.2 up.", "The rougher runs and the final ones disagree by far more than their k-points explain, so they probably reached different fillings of the orbitals. So the differences from parallel spins in the list aren't couplings of the spins, and the order is in doubt."]}}